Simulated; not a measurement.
{"formula": "La5PtAg2", "space_group": "Pbam", "property": "optical response and colour of a metal", "method": {"name": "r²SCAN", "program": "dft", "known_error": "In our tests on 21 metals, its reflectance near 633 nm missed the measured one by 4 percentage points in the median, but by 19 to 28 in copper, TiN and AuAl₂, and in an earlier test by 38 in VN."}, "notes": ["The spectrum is that of independent particles, without local fields or spin–orbit coupling. The free electrons' damping isn't calculated, but taken as 0.1 eV. The transitions between bands are smeared by 0.1 eV, and their lifetimes, which would smooth peaks and dips, are left out.", "A reflectance is a flat surface's at normal incidence, and the colour is that of its mirror reflection in daylight. They and ε are means over polarisations. The film is free-standing and has that mean ε, and the sunlight is AM1.5G. The sphere is far smaller than the wavelength, and a value for a range is a mean over photon energy.", "r²SCAN puts the filled d bands of Ag too high, so any transitions from them begin too low, in a true metal by some tenths of an eV. r²SCAN misplaces the f levels of La, so the transitions from or to them are unreliable.", "The lowest plasmon is taken as the first energy at which ε₁ rises through zero with an ε₂ under 2, or under 5 if that zero is sharp. The strongest peak of energy loss can lie far higher. Over 8 eV ε₁ often grazes zero, so the plasmon can be many eV wide, and another zero could have counted. Its energy hasn't been tested against measurement."], "structure": {"cell": {"a": 7.375, "b": 12.555, "c": 5.188}, "sites": [["La", "2a", 0, 0, 0], ["La", "4g", 0.1595, 0.2965, 0], ["La", "4h", 0.1759, 0.5895, 0.5], ["Pt", "2c", 0, 0.5, 0], ["Ag", "4h", 0.0855, 0.845, 0.5]], "relaxed_in": "r²SCAN", "starting_structure": "a calculated one from the Alexandria database"}, "values": {"unscreened_plasma_energy_of_free_electrons_eV": 2.14, "least_unscreened_plasma_energy_over_polarisations_eV": 1.59, "polarisation_of_plasmon_and_onset": "along c", "lowest_plasmon_eV": 11.11, "interband_onset_eV": null, "reflectance_percent": {"450 nm": 48, "550 nm": 61, "633 nm": 63, "650 nm": 64}, "permittivity_at_633_nm": {"ε1": -8.9, "ε2": 17}, "interband_ε2": {"0.5 eV": 72, "0.75 eV": 55, "1 eV": 46, "1.25 eV": 35, "1.5 eV": 26, "2 eV": 16, "3 eV": 7.4, "5 eV": 6.4}, "plasmonic_quality_−ε1/ε2_at_633_nm": 0.54, "colour_CIELAB": {"L*": 82, "a*": -3, "b*": 11, "C*": 12}, "sunlight_absorbed_by_an_opaque_piece_percent": 38, "daylight_through_a_10_nm_film_percent": 31, "width_of_hyperbolic_range_eV": 0.0, "absorption_of_a_small_sphere_in_water_um2_per_um3": {"400 to 700 nm": 26, "700 to 1350 nm": 4.7}, "mean_interband_ε2_from_800_to_2500_nm": 45}, "ground_state": {"method": "r²SCAN", "program": "dft", "energy_above_hull_meV_per_atom": 48, "magnetic_order": "none"}, "notes_on_the_results": {"notes": ["The free electrons' plasma energy is 2.14 eV (1.6 along a, 2.2 along b and 2.5 along c). The plasmon is given for light polarised along c, where the crystal conducts best. That polarisation's ε₁ first rises through zero at 2.99 eV, but with an ε₂ of 6.3 that is too damped to count as a plasmon. The lowest zero that is sharp, or has little loss, is the plasmon at 11.11 eV.", "For light polarised along c, the ε₂ of the transitions between bands is already over 1 at 0.3 eV, the lowest energy that is looked at, so no onset is given. A clear window, in which it stays under 1 just above the plasmon, is looked for only where the plasmon lies under 5 eV.", "At 633 nm, depending on the polarisation, it reflects 62% along a, 65% along b and 63% along c, a contrast of 3 points.", "The absorption of a small sphere of it in water has no strong, clear peak between 0.5 and 5 eV, but rises to 70 μm² per μm³ by 5 eV. The sphere's plasmon needs ε₁ near −3.5 and a small ε₂.", "From 2.99 eV to 4.45 eV, ε₁ is negative for one polarisation and positive for another, and that is the widest of several such stretches. But to count as hyperbolic it has to be larger in size than ε₂ in both, and no such range is 0.05 eV wide. Within that stretch it comes nearest at 3.40 eV, where ε is −2.3 + 9.3i along a, −1.4 + 7.2i along b and 0.75 + 7.3i along c."]}, "run_times": {"this_property": ["r²SCAN single point with independent-particle optics (16 atoms, 126 k-points, 63-point k-mesh for the optics, 374 bands, k·p interpolation between the k-points): 98 s on 16 vCPUs (Intel Xeon)."]}}